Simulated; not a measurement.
{"formula": "Ba3Al2Sb4", "space_group": "C2/m", "property": "orbital make-up of the electronic states", "method": {"name": "r²SCAN+rVV10, with Löwdin's projections of the states", "program": "our DFT code", "known_error": "In our tests on 61 crystals, our DFT code and VASP agreed within 0.05 eV on a centre and 1 point on a share nine times in ten, but another choice of orbitals often changes a share by 10 to 60% of itself, and typically moves a centre by 0.1 eV, or by 0.3 for an early metal's d and 0.7 for a metal's p."}, "notes": ["Our DFT code projects the states on free atoms' orbitals, made orthogonal by Löwdin's method, and our own script averages over energy, so counts and shares are approximate.", "A shell's centre is the mean energy of the middle 80% of its filled states, over all its element's atoms, and its marks are the means around their 10% and 90% points. Its count includes its share of the bonds, so a formally empty shell has one too.", "Energies are from the Fermi level, and states are counted down to −17 eV. A shell may have gaps between its marks, so its centre is a mean and needn't be a level. Weight in a distant band can pull a mark far out, and the centre too.", "Densities of states are of both spins, and are converged to about 5%, except beside narrow peaks and in dips. Those at the Fermi level are averaged over about 0.1 eV, so beside a steep edge they take in its tail.", "The rest of the states lies in shells that aren't named, such as most elements' outer s, or in no orbital, as between the atoms. Most metals' empty p shells aren't projected on, so their neighbours' counts and shares take in part of that weight.", "The empty d shell of Ba is projected on for the shares, and not for the counts.", "The d shell of Ba is wide enough to take in part of the neighbours' states, so its weight at the Fermi level can be too high.", "These states are calculated without spin–orbit coupling, which would split Ba 5p and Sb 5p."], "caution": "The crystal's structure or ground state is in some doubt; see the notes after the results.", "structure": {"cell": {"a": 17.537, "b": 4.533, "c": 8.414, "beta": 110.6}, "sites": [["Ba", "2a", 0, 0, 0], ["Ba", "4i", 0.1274, 0, 0.5461], ["Al", "4i", 0.3287, 0, 0.0253], ["Sb", "4i", 0.2142, 0, 0.1854], ["Sb", "4i", 0.471, 0, 0.2774]], "relaxed_in": "r²SCAN+rVV10", "starting_structure": "a calculated one from the Open Quantum Materials Database"}, "values": {"filled_shells": {"Ba 5p": {"electrons_per_atom": 6.0, "centre_eV": -13.98, "lower_mark_eV": -14.3, "upper_mark_eV": -13.3}, "Al 3p": {"electrons_per_atom": 2.0, "centre_eV": null, "lower_mark_eV": null, "upper_mark_eV": -1.7}, "Sb 5s": {"electrons_per_atom": 1.7, "centre_eV": -9.04, "lower_mark_eV": -10.4, "upper_mark_eV": -5.4}, "Sb 5p": {"electrons_per_atom": 4.3, "centre_eV": -2.24, "lower_mark_eV": -4.8, "upper_mark_eV": -0.8}}, "states_at_the_fermi_level_per_eV_per_atom": 0.04, "mean_states_per_eV_per_atom_in_ranges_from_the_fermi_level": {"−1.5 to 0 eV": 0.45, "−0.3 to 0 eV": 0.081, "0 to 0.3 eV": 0.056, "0 to 1.5 eV": 0.39}, "shares_at_the_fermi_level_percent": {"Sb 5p": 52, "Ba 5d": 19, "Al 3p": 12, "Sb 5s": 3, "the rest": 15}, "states_at_the_fermi_level_per_eV_per_atom_of_its_element": {"Ba 5d": 0.022, "Al 3p": 0.021, "Sb 5s": 0.003, "Sb 5p": 0.047}}, "ground_state": {"method": "r²SCAN+rVV10", "program": "our DFT code", "energy_above_hull_meV_per_atom": 43, "magnetic_order": "none"}, "notes_on_the_results": {"notes": ["Part of Al 3p lies far down, among the s bands, which pull its lower mark down to −10.0 eV, and can pull its centre too, which comes out at −4.52 eV, so neither is given as a value.", "Within 1.5 eV of the Fermi level the density of states, per eV and atom and averaged over about 0.1 eV, is highest (0.92) at the upper end of that range. Within 1.5 eV of the Fermi level it is lowest (0.028) at +0.05 eV.", "The remaining notes are on the crystal's structure and ground state.", "Another structure of this formula, one built by analogy with a form of Ba₃Al₂As₄, in space group Pnma, lies 40 meV per atom below the crystal.", "The ground state's bands, in r²SCAN+rVV10, touch or overlap only slightly, and that functional can close a real gap."]}, "run_times": {"this_property": ["Our DFT code, r²SCAN+rVV10 single point with density of states, 2 runs (9 atoms, 320 k-points, 2,025-point k-mesh for the density of states): 2.0 to 2.4 min each on 16 vCPUs (Intel Xeon).", "Of these, the runs added for the analysis of the shells (methods run: r²SCAN+rVV10) used 32 vCPU-minutes.", "Of these, the runs added for the analysis of the Fermi level (methods run: r²SCAN+rVV10) used 38 vCPU-minutes.", "A calculation may also rest on runs that weren't added for it."]}}